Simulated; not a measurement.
{"formula": "Rb2NaCu2F7", "space_group": "I4/mmm", "property": "orbital make-up of the electronic states", "method": {"name": "r²SCAN+U (U = 3 eV on Cu), with Löwdin's projections of the states", "program": "our DFT code", "known_error": "In our tests on eleven compounds of Cr to Ni, VASP's U, which acts on other orbitals than our DFT code's, gave the d states 1 to 9 points more of the valence edge, in one made the lowest empty state another band's, and moved the d states' centre up by up to 0.4 eV and the anion's p down by up to 0.6 in the five where those were compared, while another choice of orbitals often changes a share by 10 to 60% of itself."}, "notes": ["Our DFT code projects the states on free atoms' orbitals, made orthogonal by Löwdin's method, and our own script averages over energy, so counts and shares are approximate.", "A shell's centre is the mean energy of the middle 80% of its filled states, over all its element's atoms, and its marks are the means around their 10% and 90% points. Its count includes its share of the bonds, so a formally empty shell has one too.", "What a shell has below the lowest energy that is counted, as in the 2s bands of N, O and F, is left out, so its count can be short.", "Energies are from the valence-band top, and states are counted down to −12 eV, or −17 for Rb 4p. A shell may have gaps between its marks, so its centre is a mean and needn't be a level. Weight in a distant band can pull a mark far out, and the centre too.", "The U lowers the filled states of the shell that it acts on and raises the empty ones, so these figures depend on its size.", "The shares of the highest filled and the lowest empty state are means over any states that are degenerate with them. Those within 0.3 eV can differ, since a flatter band nearby can outweigh that state.", "The rest of the states lies in shells that aren't named, such as most elements' outer s, or in no orbital, as between the atoms. Most metals' empty p shells aren't projected on, so their neighbours' counts and shares take in part of that weight.", "These states are calculated without spin–orbit coupling, which would split Rb 4p.", "The remaining notes are on the crystal's structure and ground state.", "In our tests on five chlorides and bromides, the gap in r²SCAN with a U was up to 1.5 eV too narrow. We have tested no fluoride, whose gap may be several eV too narrow.", "r²SCAN+U can choose the wrong magnetic order, or give one to a crystal that really has none."], "caution": "The crystal's structure or ground state is in some doubt; see the notes after the results.", "structure": {"cell": {"a": 4.141, "c": 20.704}, "sites": [["Rb", "4e", 0, 0, 0.1795], ["Na", "2a", 0, 0, 0], ["Cu", "4e", 0, 0, 0.4091], ["F", "2b", 0, 0, 0.5], ["F", "4e", 0, 0, 0.3171], ["F", "8g", 0, 0.5, 0.0859]], "relaxed_in": "r²SCAN+U (U = 3 eV on Cu)", "starting_structure": "a calculated one from the Alexandria database"}, "values": {"filled_shells": {"Rb 4p": {"electrons_per_atom": 6.0, "centre_eV": -9.36, "lower_mark_eV": -9.6, "upper_mark_eV": -9.0}, "Cu 3d": {"electrons_per_atom": 9.1, "centre_eV": -3.66, "lower_mark_eV": -5.8, "upper_mark_eV": -1.5}, "F 2p": {"electrons_per_atom": 5.8, "centre_eV": -3.46, "lower_mark_eV": -5.5, "upper_mark_eV": -2.2}}, "shares_within_0.3_eV_of_the_valence_band_top_percent": {"Cu 3d": 50, "F 2p": 49, "the rest": 1}, "shares_within_0.3_eV_of_the_conduction_band_bottom_percent": {"Cu 3d": 81, "F 2p": 15, "the rest": 5}, "shares_of_the_highest_filled_state_percent": {"F 2p": 51, "Cu 3d": 49, "the rest": 1}, "shares_of_the_lowest_empty_state_percent": {"Cu 3d": 82, "F 2p": 10, "the rest": 8}}, "ground_state": {"method": "r²SCAN+U", "program": "our DFT code", "energy_above_hull_meV_per_atom": 68, "magnetic_order": "antiferromagnetic"}, "notes_on_the_results": {"notes": ["The highest energy at which Rb 4p holds most of the states is −9.12 eV, and the next band begins 1.90 eV above that.", "The remaining notes are on the crystal's structure and ground state.", "In rougher runs, whose k-points may differ, another magnetic order lies only 2.8 meV per Cu above the one that is given, and has a gap in r²SCAN+U that is about 0.5 eV narrower.", "The electrons with a U may settle in several states, and this is the lowest that a search found in this cell."]}, "run_times": {"this_property": ["Our DFT code, r²SCAN+U single point with density of states (24 atoms, 5×5×5 k-mesh, 10×10×10 k-mesh for the density of states, spin-polarised): 3.8 min on 16 vCPUs (Intel Xeon)."]}}